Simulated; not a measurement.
{"formula": "V5Ru6Ge", "space_group": "P2/m", "property": "relaxed structure and formation energy", "method": {"name": "r²SCAN", "program": "dft", "known_error": "On magnetic metals in our tests, it missed measured formation enthalpies by 0.08 eV per atom and volumes by 2% on average. Its competing phases and elements may have used any of our builds. Put on one zero, their energies agreed within 0.13 meV per atom in nine of ten, but about one magnetic run in fifty ended in another state."}, "notes": ["A learned potential took the relaxation's first steps, and DFT finished it. No distortion of lower symmetry was looked for, except any that an order of spins or orbitals brings, so the crystal may be unstable against one.", "The hull is built from a list of measured and predicted phases of these elements, in the same method. Most of those were relaxed by a learned potential and then loosely by DFT, which in a few left the potential's cell as it was.", "In our tests the cohesive energies of 22 transition metals missed by 0.4 eV per atom on average, and a compound carries its elements' errors in proportion.", "The states at the Fermi level are averaged over about 0.1 eV.", "A label such as V1 counts that element's sites, in the structure's order.", "The formation energy is relative to bcc V, hcp Ru and diamond Ge.", "Our list of phases has no other structure of this formula, so none was compared.", "r²SCAN can give a metal moments that are too large, or that the real one lacks, and can choose the wrong order."], "structure": {"cell": {"a": 4.261, "b": 5.876, "c": 6.68, "beta": 105.69}, "sites": [["V", "1a", 0, 0, 0], ["V", "2m", 0.3554, 0, 0.6525], ["V", "2n", 0.357, 0.5, 0.6537], ["Ru", "2j", 0.5, 0.2474, 0], ["Ru", "4o", 0.1339, 0.2489, 0.3214], ["Ge", "1b", 0, 0.5, 0]], "relaxed_in": "r²SCAN", "before_relaxation": {"source": "a calculated one from the Alexandria database", "space_group": "P2/m", "cell": {"a": 4.28, "b": 5.902, "c": 6.749, "beta": 105.74}, "sites": [["V", "1a", 0, 0, 0], ["V", "2m", 0.3523, 0, 0.6566], ["V", "2n", 0.3518, 0.5, 0.6499], ["Ru", "2j", 0.5, 0.2496, 0], ["Ru", "4o", 0.1354, 0.2491, 0.3208], ["Ge", "1b", 0, 0.5, 0]]}}, "values": {"formation_energy_eV_per_atom": -0.357, "energy_above_hull_meV_per_atom": 2, "cohesive_energy_eV_per_atom": 5.78, "band_gap_eV": 0.0, "states_at_fermi_level_per_eV_per_atom": 0.5, "unenhanced_sommerfeld_coefficient_mJ_per_K2_per_mol_of_atoms": 1.19, "density_g_per_cm3": 9.63, "volume_Å3_per_atom": 13.42, "magnetic_order": "antiferromagnetic", "kind_of_order_is_decided_in_this_method": true, "net_moment_μB_per_formula_unit": 0.0, "dimensions_of_bonding": 3, "is_polar": false, "nearest_neighbours_Å": {"V–Ru": 2.53, "Ru–Ge": 2.54}, "neighbours": {"V1": "8 Ru (4 at 2.53 and 4 at 2.58 Å), 2 Ge at 2.94 Å and 4 V (2 at 3.08 and 2 at 3.10 Å)", "V2": "8 Ru (4 at 2.59, 2 at 2.61 and 2 at 2.67 Å) and 6 V at 2.65 to 3.16 Å", "V3": "8 Ru at 2.59 to 2.68 Å, 4 V (1 at 2.66, 2 at 2.94 and 1 at 3.18 Å) and 2 Ge at 3.07 and 3.09 Å", "Ru1": "6 V (2 at 2.58, 2 at 2.67 and 2 at 2.68 Å), 2 Ge at 2.60 Å and 6 Ru at 2.91 to 2.98 Å", "Ru2": "7 V at 2.53 to 2.62 Å, 1 Ge at 2.54 Å and 5 Ru at 2.91 to 2.98 Å", "Ge": "8 Ru (4 at 2.54 and 4 at 2.60 Å) and 2 V at 2.94 Å"}, "lowest_mixture_of_other_formulas": [{"formula": "V5Ru3", "space_group": "Cmmm", "share_of_atoms": 0.333, "formation_energy_eV_per_atom": -0.367, "structure_is_from": "Alexandria"}, {"formula": "V3Ru5", "space_group": "Pbam", "share_of_atoms": 0.333, "formation_energy_eV_per_atom": -0.29, "structure_is_by_analogy": true}, {"formula": "Ru2VGe", "space_group": "Fm-3m", "share_of_atoms": 0.333, "formation_energy_eV_per_atom": -0.42, "structure_is_from": "the Materials Project"}], "energy_above_that_mixture_meV_per_atom": 2}, "notes_on_the_results": {"notes": ["The relaxed crystal is itself among the listed phases, one from Alexandria."]}, "run_times": {"relaxation_and_ground_state": ["The learned potential PET-OMat, first guess at the structure, which DFT may not use (12 atoms): 8 s on 4 vCPUs (AMD EPYC).", "r²SCAN single point, 2 runs (12 atoms): 18 s (270 k-points, light settings) and 23 s (60 k-points, spin-polarised) on 4 vCPUs (AMD EPYC).", "r²SCAN single point, 30 runs (spin-polarised): from 10 s (12 atoms, 270 k-points, light settings) to 4.5 min (48 atoms, 96 k-points, light settings) on 16 vCPUs (AMD EPYC), summing to 20 min.", "r²SCAN relaxation, 2 runs (spin-polarised): 45 s (12 atoms, 270 k-points, 9 steps) and 72 s (24 atoms, 120 k-points, 6 steps) on 16 vCPUs (AMD EPYC).", "r²SCAN single point, 14 runs (spin-polarised, light settings): from 63 s (24 atoms, 135 k-points) to 4.6 min (24 atoms, 150 k-points) on 16 vCPUs, summing to 32 min.", "r²SCAN relaxation (24 atoms, 120 k-points, spin-polarised, 7 steps): 7.6 min on 16 vCPUs (AMD EPYC).", "r²SCAN single point with band energies (24 atoms, 280 k-points, bands at 213 k-points, spin-polarised): 2.2 min on 16 vCPUs (AMD EPYC).", "Together these used 17 vCPU-hours."]}}